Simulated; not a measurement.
{"formula": "Y2CoRuO6", "space_group": "P2_1/c", "property": "magnetic ground state among collinear orders", "method": {"name": "r²SCAN+U (U = 2.3 eV on Co)", "program": "dft", "known_error": "On oxides and halides with a U in our tests, it told rightly whether a magnet has a net moment or is an antiferromagnet in 158 of 184, missed measured ordered moments by 0.3 μB on average, and gave an order to 10 of 11 that really have none. Its competing phases and elements may have used one too. Put on one zero, their energies agreed within 0.13 meV per atom in nine of ten, but about one magnetic run in fifty ended in another state."}, "notes": ["The moments are spins alone, and a site's is that within a sphere whose radius is about 0.4 of its atom's shortest bond. That holds only a third to three quarters of a 4d or 5d ion's spin.", "A label such as O1 counts that element's sites, in the structure's order."], "caution": "Some of these results are doubtful; see the notes after them.", "values": {"magnetic_order": "antiferromagnetic", "kind_of_order_is_decided_in_this_method": true, "net_moment_μB_per_formula_unit": 0.0, "site_moments_μB": {"Co": [2.57, -2.57], "Ru": [1.11, -1.11], "O1": [0.08, -0.08], "O2": [0.06, -0.06], "O3": [0.08, -0.08]}, "list_of_orders": [{"order": "the ground state's order (spins opposed in all of the Co–Ru pairs at 3.79 Å, none at 3.90 Å and none of the Co–Co pairs at 5.25 Å)", "energy_meV_per_magnetic_atom": -29}, {"order": "spins opposed in half of the Co–Ru pairs at 3.79 Å, half at 3.90 Å and all of the Co–Co pairs at 5.25 Å", "energy_meV_per_magnetic_atom": -28}, {"order": "spins opposed in all of the Co–Ru pairs at 3.79 Å, half at 3.90 Å and none of the Co–Co pairs at 5.25 Å", "energy_meV_per_magnetic_atom": -27}, {"order": "Co opposed to Ru (spins opposed in all of the Co–Ru pairs at 3.79 Å, all at 3.90 Å and none of the Co–Co pairs at 5.25 Å)", "energy_meV_per_magnetic_atom": -22}, {"order": "parallel spins", "energy_meV_per_magnetic_atom": 0}]}, "structure": {"cell": {"a": 5.257, "b": 5.765, "c": 9.191, "beta": 124.85}, "sites": [["Y", "4e", 0.2187, 0.0792, 0.7481], ["Co", "2a", 0, 0, 0], ["Ru", "2d", 0.5, 0, 0.5], ["O", "4e", 0.1284, 0.1896, 0.4423], ["O", "4e", 0.2594, 0.6954, 0.438], ["O", "4e", 0.3815, 0.0452, 0.2587]], "relaxed_in": "r²SCAN+U (U = 2.3 eV on Co)", "starting_structure": "a guess, made by putting other elements into another crystal's structure, and relaxing or resizing it with learned potentials"}, "ground_state": {"method": "r²SCAN+U", "program": "dft", "energy_above_hull_meV_per_atom": 9}, "notes_on_the_results": {"notes": ["By their coarse meshes of k-points, the list's energies can be several meV off.", "Spins are opposed in all of the Co–Ru pairs at 3.77 Å and in none at 3.90 Å. The spins form alternating (001) layers, 3.8 Å apart. The pairs that O bridges at over 140° are Co–O–Ru at 3.90 Å (142 to 143°), all parallel.", "This is the lowest state found from 21 collinear starts. The list's distances and energies, per Co or Ru atom, are from rougher runs with fewer k-points, on the structure relaxed from parallel spins. With the two compared states relaxed and with the full k-points, this state lies 30 meV per Co or Ru atom below parallel spins. The list leaves out further states, from −27 up.", "The electrons with a U may settle in several states, and this is the lowest that a search found in this cell.", "The crystal has moments on Ru, which has no U, and in our tests on such compounds the gap in r²SCAN+U was typically a third of HSE06's.", "The ground state leaves out spin–orbit coupling, which is strong on Ru, and can change or remove the moments, and with them the order and any gap."]}}